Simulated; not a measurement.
{"formula": "MoSeS", "space_group": "P-3m1", "property": "infrared spectrum", "method": {"name": "r²SCAN+rVV10, from the harmonic vibrations at Γ and the Born charges, with the response to a field in r²SCAN", "program": "dft", "known_error": "In our tests of r²SCAN on 200 measured infrared and Raman lines of 41 crystals, half of the frequencies were within 1.6% and nine in ten within 7%, soft ones worst, but no intensity was compared with a measurement."}, "notes": ["By symmetry, the optical modes are 3A1g + 3Eg, seen in Raman spectra alone; and 2A2u + 2Eu, seen in infrared spectra alone.", "Only a few kinds of bond are examined in naming a mode's motion, so it may also stretch others.", "The lines are at their harmonic, transverse frequencies. Stability away from Γ wasn't calculated. Intensities are areas, averaged over directions and for a mole of the formula as it's written. A relative one has the largest as 100, and is null where symmetry forbids the line. Brackets give the direction of the field that is absorbed. Only the main shares of the kinetic energy are given."], "caution": "The crystal's structure or ground state is in some doubt; see the notes after the results.", "structure": {"cell": {"a": 3.238, "c": 12.775}, "sites": [["Mo", "2d", "1/3", "2/3", 0.2401], ["Se", "2d", "1/3", "2/3", 0.6276], ["S", "2d", "1/3", "2/3", 0.8791]], "relaxed_in": "r²SCAN+rVV10", "starting_structure": "a calculated one from the Open Quantum Materials Database"}, "values": {"infrared_active_lines": 4, "strongest_line_cm-1": 352, "its_intensity_km_per_mol": 43.6, "total_intensity_km_per_mol": 67.0, "highest_polar_longitudinal_frequency_cm-1": 441, "lines": [{"frequency_cm-1": 27, "symmetry": "Eg", "relative_intensity": null, "raman_active": true, "kinetic_energy": "Mo 46%, Se 38%, S 15%"}, {"frequency_cm-1": 48, "symmetry": "A1g", "relative_intensity": null, "raman_active": true, "kinetic_energy": "Mo 47%, Se 38%"}, {"frequency_cm-1": 207, "symmetry": "Eu (⊥ c)", "relative_intensity": 38, "raman_active": false, "kinetic_energy": "Se 58%, S 28%", "motion": "stretches Mo–Se"}, {"frequency_cm-1": 209, "symmetry": "Eg", "relative_intensity": null, "raman_active": true, "kinetic_energy": "Se 57%, S 27%, Mo 15%", "motion": "stretches Mo–Se"}, {"frequency_cm-1": 293, "symmetry": "A2u (∥ c)", "relative_intensity": 2, "raman_active": false, "kinetic_energy": "Se 60%, Mo 21%, S 19%", "motion": "stretches Mo–Se"}, {"frequency_cm-1": 297, "symmetry": "A1g", "relative_intensity": null, "raman_active": true, "kinetic_energy": "Se 60%, Mo 21%, S 18%", "motion": "stretches Mo–Se"}, {"frequency_cm-1": 352, "symmetry": "Eu (⊥ c)", "relative_intensity": 100, "raman_active": false, "kinetic_energy": "S 57%, Mo 39%", "motion": "stretches Mo–S"}, {"frequency_cm-1": 352, "symmetry": "Eg", "relative_intensity": null, "raman_active": true, "kinetic_energy": "S 57%, Mo 38%", "motion": "stretches Mo–S"}, {"frequency_cm-1": 440, "symmetry": "A2u (∥ c)", "relative_intensity": 14, "raman_active": false, "kinetic_energy": "S 66%, Mo 33%", "motion": "stretches Mo–S"}, {"frequency_cm-1": 445, "symmetry": "A1g", "relative_intensity": null, "raman_active": true, "kinetic_energy": "S 67%, Mo 32%", "motion": "stretches Mo–S"}]}, "ground_state": {"method": "r²SCAN+rVV10", "program": "dft", "energy_above_hull_meV_per_atom": 10, "magnetic_order": "none"}, "notes_on_the_results": {"notes": ["The Born charges, as means over directions and each element's atoms, are −1.03 for Mo, 0.70 for Se and 0.33 for S. A line's dipole needn't follow from the mean Born charges, since their principal values run from −1.26 to −0.59 for Mo and from 0.31 to 0.89 for Se.", "The remaining notes are on the crystal's structure and ground state.", "At its size, the gap in r²SCAN+rVV10 is typically 20 to 40% too narrow, by our tests, and can be under half the real one."]}, "run_times": {"this_property": ["r²SCAN+rVV10 finite-difference Γ-point phonons with their ground state (6 atoms, 225 k-points): 20 s on 16 vCPUs (Intel Xeon).", "r²SCAN DFPT permittivity and Born charges with their ground state (6 atoms, 225 k-points, further k-points of its own for the field's response): 11 s on 16 vCPUs (AMD EPYC).", "Together these used 8.3 vCPU-minutes."]}}